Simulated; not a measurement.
{"conductor": "RuAl (CsCl type)", "grain_boundary": "asymmetric 52.2° boundary (3 -4 0)/(2 -11 10) (Σ75)", "guest": "Ru in place of Al", "series": ["Ru in place of Al at the asymmetric 52.2° boundary (3 -4 0)/(2 -11 10) (Σ75) of RuAl (CsCl type)", "3.0 guests per nm² at the asymmetric 52.2° boundary (3 -4 0)/(2 -11 10) (Σ75) of RuAl (CsCl type)"], "method_of_the_energies": "Plane-wave PAW DFT in our DFT code, at 0 K, without vibrations or spin–orbit coupling. The periodic cell has 310 atoms, and two boundaries about 16 Å apart, which an inversion makes alike. r²SCAN relaxed its atoms (to 0.015 eV/Å, on a coarser mesh, and without the program's test for saddles) and its third vector. The energies are single points on a mesh of 16 k-points in the whole zone, in a single layer along the normal, with a Gaussian smearing of 0.15 eV extrapolated to none, and with the search for lower electronic states on. Those in PBEsol and RPBE are on r²SCAN's structures, scaled evenly to each method's own bulk volume. The plane waves fade out smoothly around 450 eV in r²SCAN, 450 eV in PBEsol and 450 eV in RPBE. The segregation energy is the mean cost of moving a guest to the boundary from the perfect crystal, so a negative one favours the boundary. In the perfect crystal the guest is the same antisite, which needn't be the way in which the crystal takes up that excess. That cell is fixed, and has 144 sites and 70 k-points. Any of the host's formula units that are gained or lost count at the bulk's energy. The clean boundary has the same cutoffs and k-points.", "method_of_the_resistance": "Landauer transmission at zero bias between two semi-infinite perfect crystals, from plane-wave PAW DFT in our DFT code, in r²SCAN, PBEsol and LAK (the meta-GGA of Lebeda, Aschebrock and Kümmel), all on one structure. The junction's potential comes from a slab of 458 atoms, with about 15 Å or more of each crystal, k-points that span 38 Å or more, a Gaussian smearing of 0.1 eV and no search for lower electronic states. Each crystal's potential comes from a bulk run of its own. The plane waves fade out smoothly around 450 eV in r²SCAN, 360 eV in PBEsol and 570 eV in LAK. The conductance per area, G, is averaged over the electrons' energies at 300 K, with the atoms at rest, and is summed over 50 inequivalent k-points in r²SCAN, on a fixed mesh of 12×8. With G₁ and G₂ the perfect crystals' ballistic conductances, the specific resistance is 1/G − (1/G₁ + 1/G₂)/2, a formula that takes the arriving electrons' directions to be randomised. 1 fΩ m² is 10⁻¹⁵ Ω m². The junction is one boundary of the periodic cell, cut midway to the next on each side, and not relaxed again. The program's second, refined self-consistent run was left out.", "structure_found_by": "The clean boundary is the lowest that r²SCAN relaxed after a search on learned potentials. Each of its repeats was given 4 guests. 4 independent searches, and one more from their best, made 11,719 trials on the learned NEP89 and PET-MAD-XS, many with annealing, that varied the guests' places and the host's atoms. The learned PET-MAD ranked the best, and another learned potential annealed the lowest again. r²SCAN relaxed 13 candidates, and this is the lowest that ended soundly, as the relaxation's mesh ranked them. No larger repeat was tried, and the search kept the boundary to a layer about 10 Å thick. The host could rebuild, so the added resistance includes any change of the host's own form, and the segregation energy any gain that the clean boundary's search had missed. A guest here is one more Ru atom and one Al atom fewer, on no fixed site.", "tests": "For three lone O and C atoms at such boundaries in Ru and Cu, finer meshes at the boundary changed the segregation energy by at most 0.025 eV (2.5%). A finer sum over k-points, with 15 Å of each crystal in place of 11, changed the added resistance by at most 3% of itself. Thicker grains weren't tested with a guest. Without one, grains about 1.7 times as thick changed the resistance by 7% in MoSi2, by 4% in Cu and by under 2% in seven other conductors. On 15 ordered grain boundaries in 11 conductors, 25 Å of each crystal in the slab changed the resistance by at most 0.5%. As a second code, SIESTA with TBtrans repeated 21 of our smaller general boundaries and faults in PBEsol, on the same structures and by the same formula. Of those, 9 had guests, and all were drawn at random. Our DFT code's whole resistance differed from SIESTA's by a median 0.9%, and by at most 19%.", "lab_check": "We found no usable measurement of what a known amount of an impurity adds to a boundary's resistance. On elemental metals' clean boundaries this method missed its lab check, as in earlier studies, since real polycrystals resisted up to several times as much. These energies haven't been compared with measurements.", "geometry": {"chosen": "At random, from the boundaries with unlike planes on the two sides that fit a small periodic cell, are turned by over 15° and lie over 10° from a symmetric one, leaving out those near Σ3 to Σ11. It stands for a general boundary, but isn't a draw from a real film's.", "lower grain": {"plane": "(3 -4 0)", "along_x": "[0 0 -1]"}, "upper grain": {"plane": "(2 -11 10)", "along_x": "[-1 -2 -2]"}, "disorientation_deg": 52.2, "that_smallest_equivalent_rotation's_axis_from_the_boundary's_normal_deg": 90, "sigma": 75, "largest_strain_of_either_grain_in_the_plane_percent": 0.0, "r²SCAN_lattice_constants_A": [2.983, 2.983, 2.983]}, "doubts": ["The added resistance includes any change of the host's own form, which wasn't told apart from the guests' effect.", "Some of these results are doubtful; see the notes after them."], "guests_per_nm2": 3.0, "Ru_atoms_beyond_the_formula's_per_nm2": 6.0, "segregation_energy_eV": {"r²SCAN": -0.44, "PBEsol": -0.75, "RPBE": -0.6}, "resistance": {"r²SCAN": {"specific_resistance_fOhm_m2": 1.58, "conductance_per_fOhm_m2": 0.4313, "perfect_crystal's_ballistic_conductance_per_fOhm_m2": {"lower grain": 1.36, "upper grain": 1.36}, "percent_of_channels_reflected": {"lower grain": 68.2, "upper grain": 68.3}, "percent_that_must_reflect_for_want_of_a_channel_at_the_same_wavevector_of_this_cell": {"lower grain": 4.0, "upper grain": 4.0}, "change_in_the_resistance_on_every_other_k_point_percent": -0.5}, "PBEsol": {"specific_resistance_fOhm_m2": 1.49, "conductance_per_fOhm_m2": 0.4499, "perfect_crystal's_ballistic_conductance_per_fOhm_m2": {"lower grain": 1.36, "upper grain": 1.37}, "percent_of_channels_reflected": {"lower grain": 67.0, "upper grain": 67.1}, "percent_that_must_reflect_for_want_of_a_channel_at_the_same_wavevector_of_this_cell": {"lower grain": 4.0, "upper grain": 4.0}, "change_in_the_resistance_on_every_other_k_point_percent": -0.3}, "LAK": {"specific_resistance_fOhm_m2": 1.69, "conductance_per_fOhm_m2": 0.4123, "perfect_crystal's_ballistic_conductance_per_fOhm_m2": {"lower grain": 1.35, "upper grain": 1.36}, "percent_of_channels_reflected": {"lower grain": 69.5, "upper grain": 69.7}, "percent_that_must_reflect_for_want_of_a_channel_at_the_same_wavevector_of_this_cell": {"lower grain": 4.0, "upper grain": 4.0}, "change_in_the_resistance_on_every_other_k_point_percent": -0.1}}, "its_range_across_methods_as_percent_of_their_mean": 12.5, "resistivity_that_one_such_boundary_across_a_line_every_10_nm_would_add_uOhm_cm": {"r²SCAN": 15.8, "PBEsol": 14.9, "LAK": 16.9}, "the_clean_boundary": {"r²SCAN_energy_J_m2": 1.7, "specific_resistance_fOhm_m2": {"r²SCAN": 1.34, "PBEsol": 1.28, "LAK": 1.41}}, "added_resistance": {"fOhm_m2": {"r²SCAN": 0.243, "PBEsol": 0.211, "LAK": 0.275}, "as_percent_of_the_clean": {"r²SCAN": 18.1, "PBEsol": 16.5, "LAK": 19.4}, "agreement": "Every method has the resistance rise.", "fOhm_m2_on_every_other_k_point": {"r²SCAN": 0.244, "PBEsol": 0.213, "LAK": 0.273}}, "the_boundary": {"about": "In r²SCAN, against the perfect crystal with as many atoms, so that the excess volume and the changes in pairs include the change of composition. An atom is disturbed if its dozen or so nearest neighbours lie, as a root mean square, over 0.26 Å from their places on either side, where one of the wrong element counts as missing. A guest's neighbours reach to 1.25 times its shortest bond to another element, allowing for the atoms' sizes.", "the_guest_in_the_bulk": {"sort": "in an atom's place", "neighbours_A": [["Ru", 2.59], ["Ru", 2.59], ["Ru", 2.59], ["Ru", 2.59], ["Ru", 2.59], ["Ru", 2.59], ["Ru", 2.6], ["Ru", 2.6], ["Al", 2.98], ["Al", 2.98], ["Al", 2.98], ["Al", 2.99], ["Al", 2.99], ["Al", 2.99]], "Voronoi_volume_A3": 13.4}, "with_the_guests": {"repeat's_area_A2": 133.5, "excess_volume_A3_per_A2": 0.28, "disturbed_atoms_per_nm2": 47.2, "thickness_of_their_layer_A": 7.3, "change_in_pairs_within_2.78_A_per_nm2": {"Al–Al": 6.7, "Al–Ru": -47.2, "Ru–Ru": 31.5}, "shortest_distances_A": {"Al–Al": {"here": 2.49, "in_the_bulk": 2.98}, "Al–Ru": {"here": 2.32, "in_the_bulk": 2.58}, "Ru–Ru": {"here": 2.33, "in_the_bulk": 2.98}}, "roomiest_hole's_distance_to_its_atoms_A": {"here": 2.14, "in_the_bulk": 1.67}}, "clean": {"repeat's_area_A2": 133.5, "excess_volume_A3_per_A2": 0.36, "disturbed_atoms_per_nm2": 35.2, "thickness_of_their_layer_A": 5.2, "change_in_pairs_within_2.78_A_per_nm2": {"Al–Al": 6.7, "Al–Ru": -33.0, "Ru–Ru": 10.5}, "shortest_distances_A": {"Al–Al": {"here": 2.46, "in_the_bulk": 2.98}, "Al–Ru": {"here": 2.38, "in_the_bulk": 2.58}, "Ru–Ru": {"here": 2.37, "in_the_bulk": 2.98}}, "roomiest_hole's_distance_to_its_atoms_A": {"here": 2.21, "in_the_bulk": 1.67}}}, "structure": {"repeat_in_the_plane_A": [[8.9491, 0.0, 0.0], [-2.983, 14.9152, 0.0]], "lower_crystal": {"fills_the_heights_below_A": -0.149, "vectors_A": [[-2.983, 0.0, 0.0], [0.0, -14.9152, 0.0], [0.0, -4.1763, 0.5966]], "atoms_A": [["Ru", 4.475, 7.458, 0.0], ["Al", 2.983, 9.546, -0.298]]}, "atoms_between_A": [["Ru", 4.473, 7.457, -0.003], ["Ru", -1.492, 7.458, 0.0], ["Ru", 1.493, 7.458, 0.003], ["Al", 2.983, 5.366, 0.28], ["Al", 5.966, 5.369, 0.282], ["Al", 0.003, 5.369, 0.288], ["Ru", 1.494, 3.286, 0.637], ["Ru", 4.47, 3.287, 0.644], ["Ru", 7.456, 3.288, 0.647], ["Al", 2.978, 1.199, 0.926], ["Al", 5.96, 1.199, 0.93], ["Al", -0.001, 1.202, 0.932], ["Ru", -1.497, 14.019, 1.168], ["Ru", 1.484, 14.018, 1.17], ["Ru", 4.473, 14.025, 1.172], ["Al", -0.005, 11.923, 1.427], ["Al", 5.966, 11.928, 1.433], ["Al", 2.981, 11.929, 1.447], ["Ru", 1.498, 9.847, 1.798], ["Ru", -1.496, 9.842, 1.8], ["Ru", 4.484, 9.845, 1.805], ["Al", 0.005, 7.754, 2.082], ["Al", 5.971, 7.749, 2.083], ["Al", 3.004, 7.753, 2.084], ["Ru", 4.483, 5.645, 2.37], ["Ru", 1.503, 5.656, 2.37], ["Ru", 7.462, 5.64, 2.383], ["Al", 0.009, 3.578, 2.747], ["Al", 5.957, 3.578, 2.763], ["Al", 2.971, 3.582, 2.766], ["Ru", 7.439, 1.517, 3.029], ["Ru", 1.484, 1.505, 3.029], ["Ru", 4.456, 1.508, 3.038], ["Al", 2.96, 14.32, 3.236], ["Al", -0.015, 14.32, 3.239], ["Al", 5.954, 14.323, 3.251], ["Ru", -1.497, 12.208, 3.513], ["Ru", 4.484, 12.209, 3.521], ["Ru", 1.463, 12.208, 3.52], ["Al", 0.004, 10.144, 3.911], ["Al", 3.003, 10.144, 3.918], ["Al", 5.98, 10.145, 3.945], ["Ru", 1.53, 8.082, 4.153], ["Ru", -1.476, 8.077, 4.171], ["Ru", 4.503, 8.064, 4.187], ["Al", 0.022, 5.968, 4.372], ["Al", 3.01, 5.931, 4.388], ["Al", 5.992, 5.955, 4.395], ["Ru", 4.518, 3.888, 4.924], ["Ru", 1.401, 3.868, 4.939], ["Ru", 7.47, 3.891, 5.011], ["Al", -0.048, 1.758, 5.108], ["Al", 5.929, 1.809, 5.14], ["Al", 2.962, 1.85, 5.143], ["Ru", 4.42, 14.6, 5.33], ["Ru", -1.496, 14.628, 5.339], ["Ru", 1.438, 14.636, 5.366], ["Al", 2.939, 12.514, 5.436], ["Al", -0.069, 12.522, 5.522], ["Al", 6.014, 12.495, 5.534], ["Ru", 4.438, 10.448, 6.116], ["Ru", -1.403, 10.47, 6.118], ["Al", 0.107, 8.398, 6.181], ["Ru", 1.523, 10.477, 6.19], ["Al", 3.01, 8.376, 6.262], ["Al", 5.992, 8.452, 6.268], ["Ru", 1.548, 6.234, 6.41], ["Ru", 7.53, 6.363, 6.414], ["Ru", 4.537, 6.259, 6.444], ["Al", 2.933, 4.142, 6.967], ["Ru", 6.098, 4.28, 7.132], ["Ru", -0.151, 4.232, 7.233], ["Al", 5.901, 14.84, 7.259], ["Ru", 1.299, 2.106, 7.292], ["Ru", 7.42, 2.042, 7.323], ["Al", 5.895, 0.047, 7.334], ["Al", 2.904, 0.143, 7.365], ["Ru", 4.449, 2.214, 7.423], ["Ru", 4.347, 12.75, 7.455], ["Ru", 1.447, 12.817, 7.506], ["Ru", -1.473, 12.809, 7.756], ["Al", 6.017, 10.658, 8.195], ["Al", 0.155, 6.572, 8.31], ["Al", 6.104, 6.625, 8.333], ["Al", 3.09, 6.427, 8.333], ["Ru", -1.251, 8.67, 8.377], ["Ru", 1.557, 8.599, 8.417], ["Ru", 4.517, 8.577, 8.441], ["Ru", 2.888, 10.856, 8.445], ["Ru", 0.283, 10.84, 8.536], ["Al", 5.544, 13.002, 9.447], ["Ru", 1.03, 0.13, 9.462], ["Ru", 0.177, 13.676, 9.468], ["Ru", 2.84, 13.478, 9.468], ["Ru", -0.135, 2.791, 9.509], ["Al", 2.417, 2.259, 9.559], ["Al", 7.357, 0.659, 9.587], ["Ru", 4.743, 1.068, 9.592], ["Al", 6.263, 3.298, 9.636], ["Ru", 3.884, 4.271, 9.639], ["Ru", 7.668, 5.437, 9.929], ["Al", 1.318, 4.853, 10.112], ["Ru", 2.663, 7.104, 10.512], ["Ru", 6.599, 8.345, 10.518], ["Al", 5.079, 6.319, 10.586], ["Al", 0.181, 7.73, 10.62], ["Ru", 1.722, 9.852, 10.718], ["Al", 4.158, 9.091, 10.857], ["Ru", 5.771, 11.049, 10.928], ["Al", -0.749, 10.381, 10.934], ["Al", 3.376, 11.79, 11.21], ["Ru", 0.885, 12.418, 11.3], ["Al", -1.652, 13.21, 11.453], ["Ru", 4.837, 13.949, 11.501], ["Ru", 2.853, 0.408, 11.538], ["Al", 2.341, 14.59, 11.684], ["Ru", 6.759, 1.813, 11.717], ["Al", 0.313, 1.148, 11.719], ["Al", 4.297, 2.505, 11.794], ["Ru", 1.828, 3.173, 11.885], ["Al", -0.679, 3.871, 11.982], ["Ru", 5.767, 4.535, 12.122], ["Al", 3.256, 5.248, 12.268], ["Ru", 0.751, 5.96, 12.351], ["Al", 7.205, 6.643, 12.418], ["Ru", 4.705, 7.384, 12.716], ["Al", 2.198, 8.106, 12.777], ["Ru", -0.285, 8.734, 12.824], ["Al", 6.229, 9.445, 12.937], ["Ru", 3.756, 10.143, 13.061], ["Ru", -1.185, 11.512, 13.196], ["Al", 1.278, 10.755, 13.221], ["Al", 5.295, 12.2, 13.32], ["Ru", 2.785, 12.892, 13.455], ["Al", 0.296, 13.629, 13.537], ["Ru", -2.175, 14.343, 13.634], ["Al", 7.251, 0.135, 13.719], ["Ru", 4.754, 0.817, 13.796], ["Al", 2.282, 1.514, 13.867], ["Ru", -0.2, 2.218, 13.942], ["Al", 6.262, 2.882, 14.048], ["Ru", 3.771, 3.58, 14.124], ["Al", 1.287, 4.279, 14.241], ["Ru", 7.738, 4.979, 14.338], ["Al", 5.255, 5.64, 14.464], ["Ru", 2.754, 6.367, 14.59], ["Al", 0.269, 7.049, 14.697], ["Ru", 6.734, 7.736, 14.802], ["Al", 4.239, 8.471, 14.984], ["Ru", 1.749, 9.126, 15.054], ["Al", -0.727, 9.827, 15.144], ["Ru", 5.753, 10.527, 15.232], ["Al", 3.266, 11.205, 15.346], ["Ru", 0.771, 11.92, 15.424], ["Al", -1.697, 12.596, 15.495], ["Ru", 4.762, 13.313, 15.589], ["Al", 2.27, 14.017, 15.693]], "upper_crystal": {"fills_the_heights_above_A": 15.743, "vectors_A": [[-8.9491, 0.0, 0.0], [2.983, -14.9152, 0.0], [3.9774, 1.3921, 0.1989]], "atoms_A": [["Ru", 7.739, -1.594, 15.594], ["Al", 5.253, -0.898, 15.693]]}}, "notes_on_the_results": {"doubts": ["Moments lower the guest's cell of the bulk by 0.44 eV in r²SCAN (with up to 1.4 μB), 0.11 eV in PBEsol (with up to 1.2 μB) and 0.19 eV in RPBE (with up to 1.3 μB). Every method finds them, so they may well be real. The energy takes that state, unrelaxed, but the structure and the resistance are those of the higher state without spin."]}, "run_times": ["search for the boundary's low forms, on the learned potentials NEP89, PET-MAD-XS and PET-MAD, 5 runs: 7,578 to 7,667 s each on 32 vCPUs (AMD EPYC, Intel Xeon).", "anneals by molecular dynamics, and relaxations with a learned potential, and not DFT (310 atoms): 386 s on one shared H100.", "r²SCAN relaxation of a form of the boundary, in our DFT code, 13 runs (310 atoms): 16 to 26 s each on one H100.", "r²SCAN relaxation of the guest in the perfect crystal, in our DFT code (144 atoms): 10 s on one H200.", "r²SCAN single point of the perfect supercell, in our DFT code, 2 runs (144 atoms): 6 to 78 s each on one H200.", "r²SCAN single point of the guest in the perfect crystal, in our DFT code (144 atoms): 65 s on one H200.", "PBEsol relaxation of the bulk, in our DFT code (2 atoms): 6 s on 16 vCPUs (AMD EPYC).", "PBEsol single point of the guest in the perfect crystal, in our DFT code (144 atoms): 39 s on one H200.", "PBEsol single point of the perfect supercell, in our DFT code (144 atoms): 38 s on one H200.", "RPBE relaxation of the bulk, in our DFT code (2 atoms): 6 s on 16 vCPUs (AMD EPYC).", "RPBE single point of the guest in the perfect crystal, in our DFT code (144 atoms): 42 s on one H200.", "RPBE single point of the perfect supercell, in our DFT code (144 atoms): 51 s on one H200.", "r²SCAN single point of the bicrystal with its guests, in our DFT code (310 atoms): 163 s on one H100.", "r²SCAN single points of the grains' perfect crystals, in our DFT code (2 atoms): 13 s on one H200.", "PBEsol single point of the bicrystal with its guests, in our DFT code (310 atoms): 71 s on one H100.", "PBEsol single points of the grains' perfect crystals, in our DFT code (2 atoms): 15 s on one H200.", "RPBE single point of the bicrystal with its guests, in our DFT code (310 atoms): 63 s on one H100.", "RPBE single points of the grains' perfect crystals, in our DFT code (2 atoms): 13 s on one H200.", "r²SCAN single point of the bicrystal, in our DFT code (310 atoms): 203 s on one H100.", "PBEsol single point of the bicrystal, in our DFT code (310 atoms): 52 s on one H200.", "RPBE single point of the bicrystal, in our DFT code (310 atoms): 77 s on one H200.", "r²SCAN transmission in our DFT code, 2 runs (458 atoms): 361 to 419 s each on one H100.", "PBEsol transmission in our DFT code, 2 runs (458 atoms): 314 to 316 s each on one H100.", "LAK transmission in our DFT code (458 atoms): 911 s on one H100.", "LAK transmission in our DFT code (458 atoms): 441 s on one H200."]}